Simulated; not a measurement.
{"formula": "TiW", "space_group": "Cmmm", "property": "Raman spectrum", "method": {"name": "harmonic modes at Γ, from force constants by displacements in r²SCAN", "program": "The DFT code, with our own scripts for the modes and their symmetries", "known_error": "In our tests on 8 metals, half of 23 measured Raman lines were met within 2.1%, but three were 13 to 15% off."}, "notes": ["The lines' areas aren't calculated.", "Scattering by magnons is left out.", "The k-points can move a metal's low modes far: in our tests a denser mesh raised one by half in one metal, and made a large imaginary one real in another.", "The values leave out spin–orbit coupling."], "caution": "Some of these results are doubtful; see the notes after them.", "values": {"lines_allowed_by_symmetry": 12, "strongest_line_cm-1": null, "strongest_line_percent_of_area": null, "strongest_line_efficiency_1e-9_per_cm_per_sr": null, "total_efficiency_1e-9_per_cm_per_sr": null, "lines": [{"frequency_cm-1": 92, "symmetry": "B3g", "kinetic_energy_and_motion": "W 91%"}, {"frequency_cm-1": 104, "symmetry": "B1g", "kinetic_energy_and_motion": "W 83%, Ti 17%"}, {"frequency_cm-1": 141, "symmetry": "B3g", "kinetic_energy_and_motion": "W 92%"}, {"frequency_cm-1": 145, "symmetry": "Ag", "kinetic_energy_and_motion": "W 98%"}, {"frequency_cm-1": 150, "symmetry": "B1g", "kinetic_energy_and_motion": "W 91%"}, {"frequency_cm-1": 158, "symmetry": "Ag", "kinetic_energy_and_motion": "W 95%"}, {"frequency_cm-1": 181, "symmetry": "B3g", "kinetic_energy_and_motion": "Ti 85%"}, {"frequency_cm-1": 205, "symmetry": "B1g", "kinetic_energy_and_motion": "Ti 80%, W 20%"}, {"frequency_cm-1": 229, "symmetry": "Ag", "kinetic_energy_and_motion": "Ti 99%"}, {"frequency_cm-1": 262, "symmetry": "B1g", "kinetic_energy_and_motion": "Ti 94%"}, {"frequency_cm-1": 262, "symmetry": "Ag", "kinetic_energy_and_motion": "Ti 94%"}, {"frequency_cm-1": 263, "symmetry": "B3g", "kinetic_energy_and_motion": "Ti 98%"}], "optical_modes_by_where_symmetry_allows_them": {"Raman": "4Ag + 4B1g + 4B3g", "infrared": "5B1u + 5B2u + 5B3u"}}, "structure": {"cell": {"a": 4.454, "b": 15.877, "c": 4.537}, "sites": [["Ti", "2a", 0, 0, 0], ["Ti", "4i", 0, 0.1981, 0], ["Ti", "4j", 0, 0.0975, 0.5], ["W", "2c", 0.5, 0, 0.5], ["W", "4i", 0, 0.3987, 0], ["W", "4j", 0, 0.2981, 0.5]], "relaxed_in": "r²SCAN", "starting_structure": "a calculated one from the Open Quantum Materials Database"}, "ground_state": {"method": "r²SCAN", "program": "dft", "energy_above_hull_meV_per_atom": 44, "magnetic_order": "antiferromagnetic"}, "notes_on_the_results": {"notes": ["In r²SCAN the crystal has no gap, so any laser would be in resonance.", "A separate calculation of its harmonic spectrum, by frozen waves, found no imaginary mode at its own wavevectors.", "The remaining notes are on the crystal's structure and ground state.", "Only some starts reach its moments, and DFT often gives such a metal moments that the real one lacks, so this one's may not be real."]}, "run_times": {"this_property": ["r²SCAN finite-difference Γ-point phonons with their ground state (20 atoms, 288 k-points, spin-polarised): 57 min on 16 vCPUs (AMD EPYC)."]}}